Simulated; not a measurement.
{"formula": "PbLa3VO8", "space_group": "Cmcm", "property": "band gap under pressure", "method": {"name": "r²SCAN, from cells of slightly less and more volume with the shape and atoms relaxed, at 0 K", "program": "dft", "known_error": "In our tests of r²SCAN on nine mostly stiff crystals without moments, the gap's dE/d ln V was on average 1.0 eV from the measured one and its dE/dP 7 meV per GPa, though a soft crystal's error per GPa can be many times that."}, "notes": ["The slopes leave out spin–orbit coupling, which can change them.", "The remaining notes are on the crystal's structure and ground state.", "In our tests on thirteen oxides of pentavalent V, the gap in r²SCAN was from 13% narrower than the measured one to 30% wider, and more often wider."], "caution": "Some of these results are doubtful; see the notes after them.", "structure": {"cell": {"a": 5.879, "b": 17.956, "c": 7.913}, "sites": [["Pb", "4c", 0, 0.2103, 0.25], ["La", "4c", 0, 0.0067, 0.25], ["La", "8f", 0, 0.3954, 0.5115], ["V", "4c", 0, 0.8133, 0.25], ["O", "8e", 0.2577, 0, 0], ["O", "8f", 0, 0.2404, 0.5742], ["O", "8g", 0.234, 0.8727, 0.25], ["O", "8g", 0.2479, 0.118, 0.25]], "relaxed_in": "r²SCAN", "starting_structure": "a measured one from the Crystallography Open Database"}, "values": {"gap_slope_with_pressure_meV_per_GPa": -36.8, "gap_slope_with_log_volume_eV": 3.51, "least_direct_gap_slope_with_log_volume_eV": null, "hydrostatic_bulk_modulus_GPa": 95.5}, "ground_state": {"method": "r²SCAN", "program": "dft", "energy_above_hull_meV_per_atom": 0, "band_gap_eV": 2.98, "band_gap_with_spin_orbit_eV": 2.99, "magnetic_order": "none"}, "notes_on_the_results": {"notes": ["With 2% less and more volume (steps of 0.02 in ln V), and the shape and atoms relaxed, the pressure changes by +2.03 and −1.79 GPa, which is a bulk modulus of 95.5 GPa. Each 1% of volume changes a by 0.27%, b by 0.48% and c by 0.25%.", "The r²SCAN gap changes by −68 meV when squeezed and by +73 meV when stretched, so dE/d ln V is 3.51 eV and dE/dP is −36.8 meV per GPa.", "The least direct gap changes by −61 meV when squeezed and by +69 meV when stretched. Those make no single slope. The squeezed side alone gives a dE/d ln V of 3.05 eV and the stretched side 3.47, and neither counts as a result."]}, "run_times": {"this_property": ["r²SCAN relaxation in a fixed cell, 8 runs (26 atoms, 120 k-points): from 26 s (4 steps) to 41 s (6 steps) on 16 vCPUs (AMD EPYC), summing to 4.2 min.", "r²SCAN single point with band energies, 3 runs (26 atoms, 24 k-points, bands at 21 k-points): 11 to 12 s each on 16 vCPUs (AMD EPYC), summing to 35 s.", "Together these used 77 vCPU-minutes."]}}